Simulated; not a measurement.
{"formula": "Co", "space_group": "P6_3/mmc", "property": "the elastic constants, and the bulk, shear and Young's moduli, in HSE06", "method": {"name": "small strains in HSE06, starting from the crystal as relaxed in HSE06", "program": "dft", "run_in": "HSE06", "in_general": "The crystal is relaxed in HSE06, with D3 dispersion if its ground state is in HSE06+D3 or has layers, chains or molecules, and strained slightly along each independent direction, in its magnetic order. Each cell's atoms are relaxed on a coarse k-mesh, and r²SCAN's change of stress on a fine one corrects for that, except in magnetic, correlated or nearly gapless insulators. The moduli are Hill's means at 0 K. The DFT code relaxes the crystal and each strained cell's atoms, and gives the stresses. Our own scripts combine them and fit the constants."}, "values": {"bulk_modulus_in_HSE06_in_GPa": null, "shear_modulus_in_HSE06_in_GPa": null, "Young's_modulus_in_HSE06_in_GPa": null}, "structure": {"cell": {"a": 2.499, "c": 4.468}, "sites": [["Co", "2c", "1/3", "2/3", 0.25]], "relaxed_in": "HSE06", "starting_structure": "a measured one from the Crystallography Open Database"}, "notes_on_the_results": {"notes": ["There are no elastic constants in HSE06. The strained cells are first relaxed in r²SCAN, from HSE06's structure. There a strain of about 2% moves atoms by up to 0.36 Å, too far for the stresses to be taken as linear in it, and one cell gains 33 meV per atom by that. So in that functional, and at that lattice, the crystal is very soft along that motion, or unstable. Atoms of the site Co move furthest, one of them roughly along [1−10], under the strain ε₁ = +0.5%, ε₂ = +1.5%, ε₄ = +1.5%, ε₅ = −2.6%, ε₆ = +1.7% (x along a and y in the plane of a and b)."]}, "run_times": {"this_calculation": ["r²SCAN relaxation in a fixed cell for the elastic constants, 5 runs (2 atoms, 19,602 k-points, spin-polarised): from 13 s (1 step) to 9.3 min (5 steps) on 16 vCPUs, summing to 18 min."]}}